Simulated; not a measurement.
{"formula": "Rb2SrPbF6", "space_group": "Fm-3m", "property": "relaxed structure and formation energy", "method": {"name": "r²SCAN", "program": "dft", "known_error": "On oxides and halides in our tests, it missed measured formation enthalpies by 0.07 eV per atom and volumes by 1% on average. Its competing phases and elements may have used any of our builds. Put on one zero, their energies agreed within 0.13 meV per atom in nine of ten, but about one magnetic run in fifty ended in another state."}, "notes": ["A learned potential took the relaxation's first steps, and DFT finished it. No distortion of lower symmetry was looked for, except any that an order of spins or orbitals brings, so the crystal may be unstable against one.", "The values with spin–orbit coupling rest on a further run, with no atom moved. All the others leave it out. In our tests on four compounds of Pb, formation energies lay 0.12 eV per atom below measured enthalpies on average without the coupling, and 0.03 below with it.", "The hull is built from a list of measured and predicted phases of these elements, in the same method. Most of those were relaxed by a learned potential and then loosely by DFT, which in a few left the potential's cell as it was.", "Without spin–orbit coupling, which lowers free atoms of Tl, Pb, Bi and Po, the cohesive energy is too high.", "The formation energy is relative to bcc Rb, fcc Sr (ferromagnetic in r²SCAN, unlike the real metal; the moments lower that metal by about 8 meV per Sr atom), fcc Pb and F₂ molecules.", "Our list of phases has no other structure of this formula, so none was compared.", "Without spin–orbit coupling, the gap in r²SCAN of a halide of Tl or Pb is typically about 10% too narrow.", "With spin–orbit coupling a gap in r²SCAN is usually too narrow, so it needn't be nearer the real one than the gap without."], "values": {"formation_energy_eV_per_atom": -3.124, "energy_above_hull_meV_per_atom": 79, "cohesive_energy_eV_per_atom": 4.26, "band_gap_eV": 5.05, "gap_is_direct": false, "least_direct_gap_eV": 5.18, "density_g_per_cm3": 4.46, "volume_Å3_per_atom": 21.61, "magnetic_order": "none", "formation_energy_with_spin_orbit_eV_per_atom": -3.087, "band_gap_with_spin_orbit_eV": 4.74, "least_direct_gap_with_spin_orbit_eV": 4.74, "dimensions_of_bonding": 3, "is_polar": false, "nearest_neighbours_Å": {"Sr–F": 2.36, "Pb–F": 2.4, "Rb–F": 3.37}, "neighbours": {"Rb": "12 F at 3.37 Å [RbF₁₂ cuboctahedron]", "Sr": "6 F at 2.36 Å [SrF₆ octahedron]", "Pb": "6 F at 2.40 Å [PbF₆ octahedron]", "F": "1 Sr at 2.36 Å, 1 Pb at 2.40 Å and 4 Rb at 3.37 Å"}, "lowest_mixture_of_other_formulas": [{"formula": "Rb3PbF5", "space_group": "Pnma", "share_of_atoms": 0.45, "formation_energy_eV_per_atom": -2.786, "structure_is_by_analogy": true}, {"formula": "SrF2", "space_group": "Fm-3m", "share_of_atoms": 0.3, "formation_energy_eV_per_atom": -4.24, "structure_is_from": "the Materials Project"}, {"formula": "RbPbF3", "space_group": "Pnma", "share_of_atoms": 0.25, "formation_energy_eV_per_atom": -2.706, "structure_is_by_analogy": true}], "energy_above_that_mixture_meV_per_atom": 79}, "structure": {"cell": {"a": 9.526}, "sites": [["Rb", "8c", 0.25, 0.25, 0.25], ["Sr", "4a", 0, 0, 0], ["Pb", "4b", 0.5, 0.5, 0.5], ["F", "24e", 0.2477, 0, 0]], "relaxed_in": "r²SCAN", "before_relaxation": {"source": "a calculated one from the Alexandria database", "space_group": "Fm-3m", "cell": {"a": 9.646}, "sites": [["Rb", "8c", 0.25, 0.25, 0.25], ["Sr", "4a", 0, 0, 0], ["Pb", "4b", 0.5, 0.5, 0.5], ["F", "24e", 0.2477, 0, 0]]}}, "notes_on_the_results": {"notes": ["Through its 6 F, Sr shares corners with 6 Pb. Through its 6 F, Pb shares corners with 6 Sr. That count leaves out Rb.", "No moments survive from a start with parallel spins.", "The band gap is indirect, from L to a point near k = (0.44, 0, 0). The least direct gap lies at L. Here k is in the reciprocal axes of the conventional cell."]}, "run_times": {"relaxation_and_ground_state": ["The learned potential PET-MAD, first guess at the structure, which DFT may not use (10 atoms): 9 s on 4 vCPUs (Intel Xeon).", "r²SCAN single point, 3 runs (10 atoms): from 6 s (3×3×3 k-mesh) to 11 s (4×4×4 k-mesh, spin-polarised) on 4 vCPUs (Intel Xeon), summing to 27 s.", "r²SCAN relaxation (10 atoms, 4×4×4 k-mesh, 4 steps): 12 s on 4 vCPUs (Intel Xeon).", "r²SCAN single point with band energies, 2 runs (10 atoms, 4×4×4 k-mesh): 10 s (bands at 21 k-points) and 10 s (bands at 9 k-points) on 4 vCPUs (Intel Xeon).", "r²SCAN+SOC single point with band energies (10 atoms, 3×3×3 k-mesh, bands at 10 k-points): 15 s on 4 vCPUs (Intel Xeon).", "r²SCAN+SOC single point with band energies (10 atoms, 3×3×3 k-mesh, with a search for the band edges over many further k-points): 6 s on 16 vCPUs (Intel Xeon).", "Together these used 7.1 vCPU-minutes."]}}